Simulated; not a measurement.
{"formula": "Ba2MnSbO6", "space_group": "I4/mmm", "property": "band gap and magnetic moments under pressure", "method": {"name": "r²SCAN+U (U = 1.7 eV on Mn), from cells of slightly less and more volume with the shape and atoms relaxed, at 0 K", "program": "dft", "known_error": "In our tests of r²SCAN on nine mostly stiff crystals without moments, the gap's dE/d ln V was on average 1.0 eV from the measured one and its dE/dP 7 meV per GPa, though a soft crystal's error per GPa can be many times that, and those tests say nothing of a magnet's slopes."}, "notes": ["The slopes leave out spin–orbit coupling, which can change them.", "The remaining notes are on the crystal's structure and ground state.", "In our tests on oxides, the gap in r²SCAN with a U missed measured ones by 0.5 eV on average, and was about as often too wide as too narrow.", "r²SCAN+U can choose the wrong magnetic order, or give one to a crystal that really has none."], "values": {"gap_slope_with_pressure_meV_per_GPa": -55.6, "gap_slope_with_log_volume_eV": 7.13, "least_direct_gap_slope_with_log_volume_eV": 5.74, "log_moment_slope_with_log_volume": 0.18, "hydrostatic_bulk_modulus_GPa": 128}, "structure": {"cell": {"a": 5.624, "c": 8.525}, "sites": [["Ba", "4d", 0, 0.5, 0.25], ["Mn", "2a", 0, 0, 0], ["Sb", "2b", 0, 0, 0.5], ["O", "4e", 0, 0, 0.271], ["O", "8h", 0.2454, 0.2454, 0]], "relaxed_in": "r²SCAN+U (U = 1.7 eV on Mn)", "starting_structure": "a calculated one from the Open Quantum Materials Database"}, "ground_state": {"method": "r²SCAN+U", "program": "dft", "energy_above_hull_meV_per_atom": 0, "band_gap_eV": 0.57, "band_gap_with_spin_orbit_eV": 0.57, "magnetic_order": "ferromagnetic"}, "notes_on_the_results": {"notes": ["With 2% less and more volume (steps of 0.02 in ln V), and the shape and atoms relaxed, in the same magnetic order, the pressure changes by +2.73 and −2.40 GPa, which is a bulk modulus of 128 GPa. Each 1% of volume changes a by 0.20% and c by 0.60%.", "The r²SCAN+U gap changes by −145 meV when squeezed and by +141 meV when stretched, so dE/d ln V is 7.13 eV and dE/dP is −55.6 meV per GPa.", "The least direct gap changes by −120 meV when squeezed and by +110 meV when stretched, so its dE/d ln V is 5.74 eV and its dE/dP is −44.8 meV per GPa.", "The integral of the spin density's size, which is 0.43 μB per atom, changes by −0.36% when squeezed and by +0.38% when stretched, so d ln m/d ln V is 0.18. The net moment doesn't change.", "The remaining notes are on the crystal's structure and ground state.", "The gap depends on the magnetic order: on the k-points of the final runs in r²SCAN+U, an order with opposed spins at +13.3 meV per Mn has a gap about 1.0 eV wider than the given order's."]}, "run_times": {"this_property": ["r²SCAN+U relaxation in a fixed cell, 5 runs (10 atoms, 7×7×7 k-mesh, spin-polarised): from 12 s (2 steps) to 18 s (4 steps) on 16 vCPUs (AMD EPYC), summing to 79 s.", "r²SCAN+U single point with band energies, 3 runs (10 atoms, 7×7×7 k-mesh, bands at 39 k-points, spin-polarised): 23 to 24 s each on 4 vCPUs (AMD EPYC), summing to 71 s.", "Together these used 26 vCPU-minutes."]}}